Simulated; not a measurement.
{"formula": "AsO2", "space_group": "Pnma", "property": "point defect", "of": {"defect": "O vacancy", "site": ["O", "4c", 0.4069, 0.25, 0.4434]}, "method": {"name": "r²SCAN+rVV10 supercell at one k-point, searched from several starting structures in PBEsol, corrected for its size, and set against HSE06's band edges", "program": "VASP 6.6.1, with our DFT code for the band edges and the permittivity, and pydefect 0.10.1 for the correction", "known_error": "Seven anion vacancies' levels were 0.6 eV from measured ones on average; formation energies were 0.5 eV off for Schottky and Frenkel pairs, nearly all in halides, and a like calculation of neutral oxygen vacancies was 0.8 eV off."}, "notes": ["Charges from +2 to −2 were calculated, in a supercell of 96 atoms whose images lie 11.1 Å apart. There, at one mean-value k-point, away from Γ, VASP relaxed 13 defect structures with PBEsol, and then, with r²SCAN+rVV10, the best at each charge that the defect held. A relaxation stops, often at its first step in the second functional, once it is predicted to gain under 4 meV more in the first or 8 meV in the second, and that gain is counted. One that runs out of steps may have up to 50 meV left. The size correction (after Kumagai and Oba) uses a static permittivity of 5.6 to 14.2 by axis. Of three sites it is on the one that is lowest at a charge of 0, by 0.58 and 0.72 eV in PBEsol. Its other charges were started only there, and on another site its levels may differ.", "O₂ is taken as no richer than at 1000 K and 1 bar, and all else is at 0 K.", "The remaining notes are on the crystal's structure and ground state.", "The gap in r²SCAN+rVV10 is typically 20 to 30% too narrow, by our tests."], "caution": "Some of these results are doubtful; see the notes after them.", "values": {"host_band_gap_eV": 5.53, "stable_charges": [0], "further_charges_may_be_stable": true, "transition_levels": [], "formation_energy_with_fermi_level_at_valence_band_top_eV": {"0": 0.33}, "formation_energy_with_fermi_level_in_mid_gap_eV": 0.33, "growth_for_these_energies": {"favours_the_defect": "most", "chemical_potentials_from_elements_at_0_K_eV": {"O": -1.21}, "in_equilibrium_with": ["solid As₂O₃ from the Materials Project"]}, "opposite_growth": {"chemical_potentials_from_elements_at_0_K_eV": {"O": -1.14}, "in_equilibrium_with": ["solid As₂O₅ from the Materials Project"], "adds_to_formation_energy_eV": 0.07}}, "structure": {"cell": {"a": 8.458, "b": 5.242, "c": 7.251}, "sites": [["As", "4c", 0.0722, 0.25, 0.1731], ["As", "4c", 0.2665, 0.25, 0.8044], ["O", "4c", 0.2495, 0.25, 0.0555], ["O", "4c", 0.4069, 0.25, 0.4434], ["O", "8d", 0.0846, 0.5045, 0.321]], "relaxed_in": "r²SCAN+rVV10", "starting_structure": "a measured one from the Crystallography Open Database"}, "ground_state": {"method": "r²SCAN+rVV10", "program": "our DFT code", "energy_above_hull_meV_per_atom": 0, "magnetic_order": "none"}, "notes_on_the_results": {"notes": ["From another starting structure this defect rearranged the whole cell, so a lower form exists, its energies are upper limits, and its levels may be wrong.", "Aligned by the mean electrostatic potential, HSE06's valence-band top lies 0.57 eV below r²SCAN+rVV10's, and its conduction-band bottom 0.52 eV above r²SCAN+rVV10's, whose gap is 4.45 eV with the supercell's settings. Unless it is said below, a deep level stays put while those edges move, so its depth changes by that edge's shift.", "At a charge of 0, its nearest As (at first 1.63 Å away) moves about 0.2 Å inwards. At a charge of +2, one O atom nearby moves 1.2 Å, to lie between two empty sites, and then has 2 As at 1.77 to 1.80 Å, while one other O atom moves 0.7 Å towards the site. At a charge of −2, one O atom nearby moves 1.0 Å towards the site, and then has 3 As at 1.97 to 2.13 Å.", "The following capture's numbers are only for information, and aren't settled, since the energy of one of its two charges isn't. At a charge of +2 the defect can capture an electron from the conduction-band bottom, which frees 4.56 eV. The atoms then move, by 10.8 amu^½ Å in mass-weighted distance, and give 2.68 eV to phonons, so the emission peaks at 1.88 eV. Of that relaxation, 0.28 eV is the correction for the cell's size, mostly for the ions' polarisation beyond it. The motion and its forces are only those within the cell. By the forces that set off that motion, the phonons' mean energy is 37 meV, and so the Huang–Rhys factor is 72. That makes the band 0.74 eV wide at half its height in the cold, and 0.95 eV at 300 K. The two states' parabolas cross 0.33 eV up, which is the classical barrier to capture without light. Any error in HSE06's gap passes into these energies. This capture is at the level (+2/+1), 0.97 eV above the valence-band top and 4.56 eV below the conduction-band bottom. That isn't among the levels above, since the state at a charge of +1 misses being stable by 0.14 eV where it comes nearest. In that state, with one unpaired electron and 87% of the atoms' spin on one As and four O, its nearest As (at first 1.63 Å away) moves about 0.1 Å outwards.", "At a charge of +2, but for the move of the valence-band top to HSE06's, holes are bound hardly more deeply than in the perfect crystal, if at all, and may lie on the host. So that charge isn't counted. At a charge of −2, but for the move of the conduction-band bottom to HSE06's, electrons are bound hardly more deeply than in the perfect crystal, if at all, and may lie on the host. So that charge isn't counted. A separate search, for the crystal's doping limits, found this defect lower, with a formation energy at the valence-band top of 8.36 eV at a charge of −2, though perhaps on another site. So a stable charge or a level may be missing or wrong here. Whether a charge more positive than 0 is stable isn't known, since that turns on an energy that this method can't give. Whether a charge more negative than 0 is stable isn't known, since that turns on an energy that this method can't give.", "These numbers aren't settled, and are only for information. With the Fermi level at the valence-band top, the formation energy came out at −1.34 eV at a charge of +2, −0.36 eV at +1, 5.04 eV at −1 and 8.61 eV at −2. Counted from the valence-band top, the runs put the level (+2/0) at 0.83 eV and the level (0/−2) at 4.14 eV.", "Only the nearest neighbours are listed, so longer bonds may be left out. HSE06 often makes so wide a gap too narrow, by a few tenths of an eV or, in the widest, by over 2 eV, so levels may lie further from one edge or both than is given, and one just inside the true gap may be missed. The edges' error also passes into the formation energies of charged states, and of those with a shallow or localised carrier.", "The remaining notes are on the crystal's structure and ground state.", "Only estimates put some other structures of this formula higher, so one may still be lower. They rest partly on a stored DFT result in ABINIT's r²SCAN, shifted by a fit to the scale of our DFT code's r²SCAN+rVV10, and partly on structures that a learned potential relaxed, and DFT didn't."]}, "run_times": {"this_property": ["Our DFT code, r²SCAN single point, 2 runs (24 atoms): 12 s (36 k-points) and 29 s (120 k-points) on 4 vCPUs (AMD EPYC).", "Our DFT code, r²SCAN single point with band energies, 3 runs (24 atoms, 36 k-points): from 8 s (bands at 27 k-points) to 12 s (bands at 66 k-points) on 16 vCPUs (AMD EPYC), summing to 31 s.", "Our DFT code, r²SCAN single point with band energies (24 atoms, 64 k-points, bands at 4 k-points): 18 s on 4 vCPUs (AMD EPYC).", "Our DFT code, HSE06 single point with band energies (24 atoms, 24 k-points, bands at 4 k-points): 97 s on 16 vCPUs (AMD EPYC).", "Our DFT code, r²SCAN DFPT Γ-point phonons, permittivity and Born charges with their ground state (24 atoms, 36 k-points, further k-points of its own for the field's response): 63 s on 16 vCPUs (AMD EPYC).", "pydefect, finite-size charge corrections, 14 runs: 2 to 5 s each on 4 vCPUs, summing to 37 s.", "Its runs, timed or not, include those on the perfect crystal, and any on an element, but not those behind its hull of competing phases."]}}